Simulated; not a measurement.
{"formula": "V2O3(SeO4)2", "space_group": "C2/c", "property": "Seebeck coefficient against doping and temperature", "of": {"carriers": "electrons"}, "method": {"name": "Boltzmann equation at a constant relaxation time, on r²SCAN's bands with spin–orbit coupling", "program": "The DFT code and BoltzTraP2 26.3.1", "known_error": "In our only tests with gaps over 1 eV in r²SCAN, on three oxides and TiCoSb, whose gaps reach 2.2 eV, it fell short of all 14 measured coefficients, typically by a third. Our checks add no k-points between the lines that a note describes, so a value can occasionally be off by several times what they show, above all where many bands cross near an edge, as in a supercell."}, "notes": ["Each mass is that of one parabolic band with as many electrons and the same conductivity or Seebeck coefficient.", "The values without an axis are for grains of all orientations side by side. In so low a symmetry the axes are the conductivity's principal ones, which are found anew at each doping and temperature.", "While one sign of carrier conducts, the coefficient depends on how the relaxation time changes with energy, and not on its length. The second set of values has scattering in proportion to the density of states, which in doped crystals missed measurements by more, nearly always falling short, and sometimes had the wrong sign.", "The highest power factor is sought among the dopings of 10¹⁷ to 10²¹ per cm³ that give the coefficient the carriers' own sign, and leave the Fermi level within 0.5 eV of the gap.", "Doping only moves the Fermi level in the static crystal's bands, which is crude at 10²¹ per cm³. Phonon drag and polarons are left out, and whether the crystal can be so doped or so heated isn't calculated.", "The remaining notes are on the crystal's structure and ground state.", "In our tests on thirteen oxides of pentavalent V, the gap in r²SCAN was from 13% narrower than the measured one to 30% wider, and more often wider."], "structure": {"cell": {"a": 15.398, "b": 5.567, "c": 9.815, "beta": 111.54}, "sites": [["V", "8f", 0.1214, 0.0863, 0.2933], ["Se", "8f", 0.1467, 0.3647, 0.5995], ["O", "4e", 0, 0.1123, 0.25], ["O", "8f", 0.0909, 0.4059, 0.1254], ["O", "8f", 0.0956, 0.1095, 0.6181], ["O", "8f", 0.1474, 0.3634, 0.4306], ["O", "8f", 0.1514, 0.1157, 0.9113], ["O", "8f", 0.2445, 0.151, 0.2805]], "relaxed_in": "r²SCAN", "starting_structure": "a calculated one from the Materials Project"}, "values": {"net_doping_per_cm3": [1e+18, 1e+19, 1e+20, 1e+21], "seebeck_coefficient_microvolt_per_K": {"300 K": [-639, -441, -250, -97], "600 K": [-729, -531, -334, -144], "900 K": [-768, -569, -371, -174]}, "seebeck_coefficient_with_scattering_by_density_of_states_microvolt_per_K": {"300 K": [-567, -369, -178, -31], "600 K": [-663, -465, -268, -84], "900 K": [-716, -518, -320, -126]}, "seebeck_coefficient_by_axis_microvolt_per_K": {"best conducting": {"300 K": [-644, -446, -255, -101], "600 K": [-733, -535, -338, -147], "900 K": [-770, -571, -373, -175]}, "second": {"300 K": [-641, -443, -252, -98], "600 K": [-730, -532, -335, -145], "900 K": [-768, -570, -372, -174]}, "third": {"300 K": [-602, -404, -210, -44], "600 K": [-689, -491, -294, -110], "900 K": [-745, -546, -349, -158]}}, "conductivity_over_relaxation_time_1e18_per_ohm_m_s": {"300 K": [0.011, 0.11, 1.0, 8.0], "600 K": [0.0069, 0.069, 0.67, 5.5], "900 K": [0.0045, 0.044, 0.44, 3.7]}, "conductivity_over_relaxation_time_by_axis_1e18_per_ohm_m_s": {"best conducting": {"300 K": [0.024, 0.24, 2.3, 19], "600 K": [0.016, 0.16, 1.6, 13], "900 K": [0.01, 0.1, 1.0, 8.8]}, "second": {"300 K": [0.0051, 0.051, 0.49, 3.8], "600 K": [0.0033, 0.033, 0.32, 2.6], "900 K": [0.0021, 0.021, 0.21, 1.8]}, "third": {"300 K": [0.0035, 0.034, 0.32, 1.5], "600 K": [0.0016, 0.016, 0.15, 0.98], "900 K": [0.00087, 0.0087, 0.084, 0.66]}}, "fermi_level_above_the_conduction_band_bottom_eV": {"300 K": [-0.13, -0.07, 0.0, 0.09], "600 K": [-0.33, -0.21, -0.09, 0.05], "900 K": [-0.55, -0.38, -0.2, 0.0]}, "conductivity_mass_in_electron_masses": {"300 K": [2.6, 2.6, 2.7, 3.5], "600 K": [4.1, 4.1, 4.2, 5.1], "900 K": [6.3, 6.3, 6.4, 7.5]}, "seebeck_mass_in_electron_masses": {"300 K": [3.1, 3.1, 3.2, 3.5], "600 K": [3.1, 3.1, 3.1, 2.9], "900 K": [2.8, 2.8, 2.8, 2.5]}, "highest_power_factor_over_relaxation_time_1e10_W_per_m_K2_s": {"300 K": 8.6, "600 K": 12, "900 K": 12}, "doping_at_that_power_factor_per_cm3": {"300 K": 4e+20, "600 K": 6e+20, "900 K": 8e+20}, "seebeck_coefficient_at_that_power_factor_microvolt_per_K": {"300 K": -144, "600 K": -188, "900 K": -197}, "gap_of_these_bands_eV": 2.45}, "ground_state": {"method": "r²SCAN", "program": "dft", "energy_above_hull_meV_per_atom": 28, "magnetic_order": "none"}, "notes_on_the_results": {"notes": ["The bands have a gap of 2.45 eV, against a gap of 2.45 eV without spin–orbit coupling.", "Within 0.3 eV of their bottom, the conduction bands have minima at the zone-boundary point k = (1, 0, 0) (one valley) and at the zone-boundary point k = (1, 0, −0.5) (one valley, 0.07 eV higher). Here k is in the reciprocal axes of the conventional cell. Valleys with a barrier of under 15 meV between them count as one. Where two bands cross, the interpolation can make the crossing look like a valley.", "The sums count the calculated bands' states within 1.2 eV of the band edges, with BoltzTraP2's limit on the Fermi function's argument (fd._FD_XMAX) set to 60. For the second set, our script finds the mean squared velocity at each energy in bins of 0.005 meV, on up to eight randomly shifted k-meshes.", "BoltzTraP2 interpolated the bands from 949 k-points that symmetry leaves distinct, and misses further points near the edges by about 1 meV. The crystal's lattice planes lie up to 9.1 Å apart, so each k-point near a band edge was put on a line of 16 across the zone, at right angles to those planes. As a check, the sums were repeated with lines of half as many, and with a Fourier series that is smoother from one line to the next, each time with other random shifts. That changes the given tables of Seebeck coefficients and conductivities by 3% or less, with a coefficient's size taken as at least 86 μV/K and at most 500."]}, "run_times": {"this_property": ["r²SCAN+SOC single point with band energies, 2 runs (30 atoms, 30 k-points): 39 s (bands at 35 k-points) and 80 s (bands at 84 k-points) on 16 vCPUs (AMD EPYC).", "r²SCAN+SOC single point with band energies, 6 runs (30 atoms, 30 k-points): from 86 s to 7.8 min (both of those: bands at 143 k-points) on 16 vCPUs (Intel Xeon), summing to 25 min.", "BoltzTraP2, band interpolation and Boltzmann transport, 3 runs (30 atoms, 27 bands): from 42 s (481 irreducible k-points) to 51 s (949 irreducible k-points) on 4 vCPUs (Intel Xeon), summing to 2.4 min.", "BoltzTraP2, band interpolation and search for valleys (30 atoms, 27 bands, 95 irreducible k-points): 2 s on 4 vCPUs (AMD EPYC).", "Together these used 7.3 vCPU-hours."]}}